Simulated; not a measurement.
{"formula": "TaFeNiRu", "space_group": "Pmmm", "property": "Bader charges", "method": {"name": "r²SCAN, with Bader's analysis of the density", "program": "our DFT code", "known_error": "In our tests on over 100 crystals, our DFT code's and VASP's mean charges of an element differed by 0.01 e in the median, and by about 0.3 e at most, in perchlorates, where our DFT code's match a calculation with all the electrons."}, "notes": ["A Bader charge is not an oxidation state: in a salt it's usually smaller, and in an alloy it also counts how the atoms share the space.", "Our own script averages the atoms' charges, and gives any maximum of the density on a bond between two like atoms of a non-metal or metalloid to those atoms.", "Electrons between the atoms, as in an electride, count as an atom's unless the density has a maximum there.", "The values leave out spin–orbit coupling.", "The remaining notes are on the crystal's structure and ground state.", "r²SCAN puts the magnetic metals Cr, Fe and Co too low in energy beside many of their compounds, so one that has been made can seem unstable, most of all where that element is among its competing phases.", "r²SCAN can give a metal moments that are too large, or that the real one lacks, and can choose the wrong order."], "structure": {"cell": {"a": 3.619, "b": 3.78, "c": 3.893}, "sites": [["Ta", "1a", 0, 0, 0], ["Fe", "1g", 0, 0.5, 0.5], ["Ni", "1d", 0.5, 0, 0.5], ["Ru", "1f", 0.5, 0.5, 0]], "relaxed_in": "r²SCAN", "starting_structure": "a calculated one from the Alexandria database"}, "values": {"mean_charges_e": {"Ta": 1.26, "Fe": 0.12, "Ni": -0.52, "Ru": -0.86}, "mean_basin_volumes_Å3": {"Ta": 12.8, "Fe": 11.5, "Ni": 12.5, "Ru": 16.4}}, "ground_state": {"method": "r²SCAN", "program": "our DFT code", "energy_above_hull_meV_per_atom": 81, "magnetic_order": "ferromagnetic"}, "run_times": {"this_property": ["Our DFT code, r²SCAN single point with Bader charges (4 atoms, 3,744 k-points, spin-polarised): 36 s on 16 vCPUs (Intel Xeon)."]}}